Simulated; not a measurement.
{"formula": "Fe2Pd5Pt5", "space_group": "C2/m", "property": "magnetocrystalline anisotropy and orbital moments", "method": {"name": "r²SCAN with spin–orbit coupling, in the projected form, by second variation, summed by tetrahedra", "program": "dft", "known_error": "On 20 ferromagnetic metals in our tests, given their measured structures and orders, it had the measured easy direction for 16 and the anisotropy constant within a factor of two for 10, but another order can reverse its sign. r²SCAN has no unique form for spins that can tilt. On 60 random magnets with small cells, in the DFT code but with smearing, older PAW data and coarser k-meshes, the spin–orbit part in its multicollinear form, which we trust less, differed from the projected form's by a median of 21%, and had the other sign for 6. In the projected form, second variation came within 10% of self-consistent runs for 56 of the 58 of those that had both."}, "notes": ["The anisotropy field is 2K/M, the magnetic hardness is √(K/μ₀M²), and the bound on the energy product is for a coercivity as large as that field.", "With so heavy an element, second variation can be a third off a self-consistent result.", "The anisotropy is for 0 K, and includes the dipolar energy. We haven't tested the orbital moments against measurements.", "An element's sites are numbered as they come in the structure.", "The remaining notes are on the crystal's structure and ground state.", "r²SCAN puts the magnetic metals Cr, Fe and Co too low in energy beside many of their compounds, so one that has been made can seem unstable, most of all where that element is among its competing phases.", "r²SCAN can give a metal moments that are too large, or that the real one lacks, and can choose the wrong order."], "values": {"anisotropy_constant_MJ_per_m3": 4.18, "anisotropy_energy_meV_per_magnetic_atom": 2.3, "easy_axis": "[403]", "hard_axis": "b", "direction_is_clear_of_the_k_point_error": true, "anisotropy_field_T": 15, "magnetic_hardness_parameter": 3.35, "bound_on_the_energy_product_kJ_per_m3": 93, "spin_magnetisation_T": 0.68, "orbital_moments_μB": {"spins along [403]": {"Fe": 0.077, "Pd1": -0.004, "Pd2": 0.023, "Pd3": 0.005, "Pt1": 0.092, "Pt2": 0.103, "Pt3": 0.121}, "spins along [−0.12 0 1]": {"Fe": 0.074, "Pd1": 0.003, "Pd2": 0.005, "Pd3": 0.013, "Pt1": 0.143, "Pt2": 0.082, "Pt3": 0.114}}}, "structure": {"cell": {"a": 11.648, "b": 3.869, "c": 8.742, "beta": 116.27}, "sites": [["Fe", "4i", 0.0843, 0, 0.7544], ["Pd", "2a", 0, 0, 0], ["Pd", "4i", 0.1639, 0, 0.4998], ["Pd", "4i", 0.2555, 0, 0.253], ["Pt", "2d", 0, 0.5, 0.5], ["Pt", "4i", 0.3318, 0, 0.999], ["Pt", "4i", 0.4219, 0, 0.7491]], "relaxed_in": "r²SCAN", "starting_structure": "a calculated one from the Alexandria database"}, "ground_state": {"method": "r²SCAN", "program": "dft", "energy_above_hull_meV_per_atom": 6, "magnetic_order": "ferromagnetic"}, "notes_on_the_results": {"notes": ["Spin–orbit coupling is added to the collinear state by second variation. In r²SCAN the spin moments within atomic spheres are Fe 3.55, Pd1 0.36, Pd2 0.37, Pd3 0.28, Pt1 0.45, Pt2 0.38, Pt3 0.39 μB. The magnetic atoms are taken to be those of Fe.", "The easiest direction is [403]. Spins along [−0.12 0 1] cost 2.30 meV per magnetic atom more, and along b, the hardest, 2.93. The barrier between the first two is K = 4.18 MJ/m³, to within about 0.21 from the k-points and how they are summed.", "In meV per magnetic atom, the energy along [−0.12 0 1] less that along [403] is made of +2.37 from spin–orbit coupling in second variation with smearing, −0.06 from removing the smearing and +0.00 from the dipolar fields between the atoms (without a sample's shape). Half the change in each element's spin–orbit energy is Fe −0.31, Pd −0.57, Pt +3.14. That splits what two elements cause together equally between them, and would add up to the first part if second order were exact.", "Orbital moments are means over a site's atoms, projected on orthogonalised (Löwdin) atomic orbitals, in second variation, and positive where parallel to the atom's spin.", "The dipolar part is summed over the spin density of the run without spin–orbit coupling. It leaves out each atom's field on itself, taking an atom to be all the points that lie nearest to it.", "In its projected form, r²SCAN sees the spin density only along the direction that is being tested, so a tilt of the spins away from that direction has no exchange field.", "The finest k-mesh has 1,920 points. The directions' energies are summed on it by tetrahedra, which have no smearing but converge more slowly with the k-mesh. The density, the spin and orbital moments and the elements' shares have a Gaussian smearing of 0.1 eV. The PAW data and the cutoff, of 627 eV, are the defaults of the DFT code."]}, "run_times": {"this_property": ["r²SCAN single point (12 atoms, 240 k-points, spin-polarised): 35 s on 8 vCPUs (Intel Xeon).", "NumPy and SciPy, dipolar sum over the spin density: 5 s on 8 vCPUs (Intel Xeon).", "r²SCAN single point with force-theorem magnetic anisotropy, continued from the converged state (12 atoms, 240 k-points, 1,920-point k-mesh for the non-self-consistent bands, spin-polarised): 8.2 min on 8 vCPUs (Intel Xeon).", "Together these used 71 vCPU-minutes."]}}